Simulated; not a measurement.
{"property": "local vibrational modes of a defect", "host": "germanium", "formula": "Ge", "defect": "In on a site of Ge paired with an interstitial F", "symbol": "In_Ge–F_i", "charge": "0", "space_group_of_the_host": "Fd-3m", "series": ["Local modes of an interstitial F paired with another defect, in germanium", "Local modes of In_Ge–F_i in germanium, by charge", "Local modes of In_Ge–F_i(0) across hosts"], "method": "Every value is calculated by DFT, and not measured, in the plane-wave PAW program VASP 6.6.1, and is in the meta-GGA r²SCAN unless it's under another method's name. The cell has 64 sites, on the measured lattice (at 298 K, doi:10.1107/S0021889875010965), with a shifted 2×2×2 k-mesh, a cutoff of 500 eV and the PAW files F_GW_new, Ge_d and In_d. Each run began with a rough one in PBEsol. The form and spin that it starts from were the lowest at this charge in HSE06, in a search of many sites, shapes and spins in our DFT code, on an earlier build, in which this charge is stable for some Fermi levels. That leaves out states whose carrier spreads into the host's bands. Such a search misses a lower form in about 4% of cases. r²SCAN relaxed that start, and moved the light atom (F#1) by ±0.02 Å along three axes. The other force constants began as the perfect supercell's in r²SCAN, with guessed springs for new bonds. Those that a local mode needs were then calculated, by further moves along it, until at least 95% of it lay along calculated moves. That analysis is by our own code. To compare methods, r²SCAN, the screened hybrid HSE06 and the GGAs PBEsol and RPBE were each set to relax the defect in a cell of 64 sites with one k-point, and to move it there along the highest of those modes, up to three (only the highest of a degenerate set), allowing for a small change in their shape. All keep that one lattice. Each method's own would change its values. There is no dispersion term, spin–orbit coupling, temperature or zero-point expansion of the lattice.", "lab_check": "For modes of heavier atoms, r²SCAN passed a check against 45 measured lines in semiconductors, with none in an oxide. It found no mode for one. Its harmonic values of the rest were 2.0% off on average and 9% at worst, and its changes between defects in one host were 8% off, with the right sign in 269 of the 270 that were over 3%. HSE06 was about 2% off, and PBEsol and RPBE 3 to 4% too low. Over both H and heavier atoms, 45 isotope shifts were 4.6% off. Most of the measured lines were read in abstracts, reviews and tables, and no mode in a gap of the host's bands was among them.", "known_error": "No larger cell was tried in this host. In silicon, a cell of this size with this k-mesh mostly gave wavenumbers up to 3% lower than one of 216 sites, and another structure for H beside Pt or Ag. Harder PAW files at 950 eV changed 115 defects' modes by 0.5% on average and 7% at most. Moving every atom changed three defects' by at most 0.2%. A mode near a band's edge can count as local in one cell and not in another, and one can be missed if it's weakly localised, above all in a gap, or if it lies mostly on a displaced neighbour. Under 1,000 cm⁻¹ HSE06's values, which come from its forces, are now and then rough. ", "definitions": "A local mode here lies outside the perfect crystal's phonon bands (over 1% above their top, or in a gap and 2.5% clear of them), and has at least 30% of its kinetic energy on the light atoms and their neighbours. The defect's other atoms may have modes of their own, which are given apart, and only where they were calculated and lie over 2% above the bands. The point group is that of the atoms within about 3 Å of the defect, to 0.05 Å. Modes that it makes degenerate are given as one, at their mean, since the cell's shape and its k-points can split them, and can lower the point group too. Wavenumbers are harmonic unless they're called anharmonic, and are for each element's commonest isotope. Whether a mode shows in infrared absorption or Raman scattering isn't calculated. A light atom's force constants and own wavenumbers are with every other atom held, along its three principal axes, and aren't lines of a spectrum. Its quartiles are those of the wavenumbers among which its kinetic energy along that axis is shared once all atoms move. Inside the host's bands these are rough, since they rest mostly on the perfect crystal's force constants, and are no sharp lines. A small v is a vacancy.", "notes": ["A light atom's bond is 0.9% off that of the search, whose cell had 216 sites, so this cell may be too small for it."], "structure_in_r²SCAN": {"shape": "One In lies 0.65 Å from a 4-fold site of Ge, with 1 F at 2.16 Å and 3 Ge at 2.51 to 2.53 Å. One F lies between the sites, with 1 Ge at 1.85 Å and 1 In at 2.16 Å. Those two atoms are 2.16 Å apart.", "point_group": "C1, but within 0.15 Å of Cs", "atoms_Å": {"F#1": "0.000 0.000 0.000", "Ge#2": "1.319 0.339 1.252", "In#3": "-0.758 -1.838 -0.839", "Ge#4": "2.405 -1.542 2.331"}, "largest_force_left_eV/Å": 0.005}, "electrons_in_r²SCAN": {"net_spin_μB": 0, "least_gap_within_one_spin_at_the_k_point_eV": 0.7, "energies_of_other_net_spins_above_it_unrelaxed_with_64_sites_and_one_k_point_eV": {"2 μB": 0.82}}, "top_of_the_host's_phonon_bands_in_r²SCAN": "297 cm⁻¹, from the force constants of a perfect cell of 216 sites.", "local_modes": [{"r²SCAN_wavenumber_cm⁻¹": 549, "degeneracy": 1, "lies": "85% above the host's phonon bands", "motion": "It mainly stretches Ge#2–F#1.", "shares_of_its_kinetic_energy": {"F#1": 0.89, "Ge#2": 0.1}, "moves_for_a_longest_of_1": {"F#1": "-0.64 -0.42 -0.64", "Ge#2": "0.12 0.03 0.11"}, "changes_of_bonds_with_those_moves": {"F#1–Ge#2": 1.14, "F#1–In#3": -0.87}, "direction_of_F#1's_move": "10° from a ⟨111⟩ direction", "by_method_with_64_sites_and_one_k_point_cm⁻¹": {"r²SCAN": 544, "HSE06": 554, "PBEsol": 496, "RPBE": 484}, "methods'_range_as_%_of_their_mean": 13.6}, {"r²SCAN_wavenumber_cm⁻¹": 308, "degeneracy": 1, "lies": "4% above the host's phonon bands", "shares_of_its_kinetic_energy": {"Ge#2": 0.32, "Ge#4": 0.22, "F#1": 0.18, "In#3": 0.06}, "moves_for_a_longest_of_1": {"F#1": "-0.19 0.98 -0.08", "Ge#2": "0.38 -0.43 0.36", "In#3": "-0.03 -0.23 -0.05", "Ge#4": "-0.11 0.53 -0.11"}, "changes_of_bonds_with_those_moves": {"F#1–Ge#2": 0.44, "F#1–In#3": 0.96}, "by_method_with_64_sites_and_one_k_point_cm⁻¹": {"r²SCAN": 310, "HSE06": 310, "PBEsol": 300, "RPBE": 305}, "methods'_range_as_%_of_their_mean": 3.3}], "light_atoms_in_r²SCAN": [{"atom": "F#1", "neighbours_Å": {"Ge#2": 1.85, "In#3": 2.158}, "angle_between_them_°": 132, "principal_axes": [{"axis": "-0.63 -0.45 -0.63", "force_constant_eV/Å²": 19.0, "own_wavenumber_cm⁻¹": 521, "quartiles_cm⁻¹": [550, 550, 550]}, {"axis": "0.38 -0.89 0.25", "force_constant_eV/Å²": 3.61, "own_wavenumber_cm⁻¹": 227, "quartiles_cm⁻¹": [120, 260, 280]}, {"axis": "-0.67 -0.08 0.74", "force_constant_eV/Å²": 0.8, "own_wavenumber_cm⁻¹": 107, "quartiles_cm⁻¹": [40, 110, 130]}]}], "bonds_by_method_with_64_sites_and_one_k_point_Å": {"F#1–Ge#2": {"r²SCAN": 1.853, "HSE06": 1.839, "PBEsol": 1.875, "RPBE": 1.897}}, "host_crystal": {"primitive_cell_Å": ["0.0000 2.8289 -2.8289", "-2.8285 -2.8288 0.0000", "0.0000 2.8289 2.8289"], "supercell_matrices": {"64 sites": [[2, 4, 2], [2, 0, 2], [2, 0, -2]]}}, "run_times": ["r²SCAN relaxation, force constants and local modes, in VASP, in the small cell, on a 2×2×2 k-mesh (65 atoms): 6,283 s on 32 vCPUs (Intel Xeon).", "r²SCAN relaxation and displacements, in VASP, in the small cell (65 atoms): 1,651 s on 16 vCPUs (AMD EPYC).", "HSE06 relaxation and displacements, in VASP, in the small cell (65 atoms): 3,651 s on 32 vCPUs (Intel Xeon).", "PBEsol relaxation and displacements, in VASP, in the small cell (65 atoms): 1,247 s on 16 vCPUs (AMD EPYC).", "RPBE relaxation and displacements, in VASP, in the small cell (65 atoms): 993 s on 16 vCPUs (AMD EPYC).", "r²SCAN single point at another spin, in VASP, in the small cell (65 atoms): 155 s on 32 vCPUs (Intel Xeon)."]}